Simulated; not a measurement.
{"formula": "Ca2GeS3", "space_group": "Immm", "property": "Seebeck coefficient against doping and temperature", "of": {"carriers": "electrons"}, "method": {"name": "Boltzmann equation at a constant relaxation time, on HSE06's bands with spin–orbit coupling, as our own script fitted them to its levels and r²SCAN's", "program": "The DFT code and BoltzTraP2 26.3.1", "known_error": "In our only tests with gaps over 1 eV in r²SCAN, on three oxides and TiCoSb, whose gaps reach 2.2 eV, it fell short of all 14 measured coefficients, typically by a third."}, "notes": ["BoltzTraP2 interpolated the bands from 556 k-points that symmetry leaves distinct, and misses further points near the edges by about 1 meV.", "Each mass is that of one parabolic band with as many electrons and the same conductivity or Seebeck coefficient.", "While one sign of carrier conducts, the coefficient depends on how the relaxation time changes with energy, and not on its length. The second set of values has scattering in proportion to the density of states, which in doped crystals missed measurements by more, nearly always falling short, and sometimes had the wrong sign.", "The highest power factor is sought among the dopings of 10¹⁷ to 10²¹ per cm³ that give the coefficient the carriers' own sign, and leave the Fermi level within 0.5 eV of the gap.", "Doping only moves the Fermi level in the static crystal's bands, which is crude at 10²¹ per cm³. Phonon drag and polarons are left out, and whether the crystal can be so doped or so heated isn't calculated.", "The remaining notes are on the crystal's structure and ground state.", "The gap in r²SCAN is typically 20 to 30% too narrow, by our tests."], "caution": "Some of these results are doubtful; see the notes after them.", "values": {"net_doping_per_cm3": [1e+18, 1e+19, 1e+20, 1e+21], "seebeck_coefficient_microvolt_per_K": {"300 K": [-511, -315, -134, -42], "600 K": [-596, -398, -207, -70], "900 K": [-648, -450, -256, -91]}, "seebeck_coefficient_with_scattering_by_density_of_states_microvolt_per_K": {"300 K": [-456, -264, -110, -22], "600 K": [-551, -354, -167, -56], "900 K": [-602, -405, -212, -80]}, "seebeck_coefficient_by_axis_microvolt_per_K": {"a": {"300 K": [-492, -297, -118, 8], "600 K": [-566, -368, -174, -4], "900 K": [-603, -405, -208, -36]}, "b": {"300 K": [-513, -317, -136, -43], "600 K": [-598, -400, -208, -71], "900 K": [-649, -452, -257, -92]}, "c": {"300 K": [-423, -225, -39, -45], "600 K": [-527, -331, -167, -72], "900 K": [-627, -432, -257, -120]}}, "conductivity_over_relaxation_time_1e18_per_ohm_m_s": {"300 K": [0.13, 1.3, 13, 110], "600 K": [0.13, 1.3, 12, 110], "900 K": [0.12, 1.2, 12, 100]}, "conductivity_over_relaxation_time_by_axis_1e18_per_ohm_m_s": {"a": {"300 K": [0.019, 0.19, 1.7, 6.3], "600 K": [0.015, 0.15, 1.4, 5.7], "900 K": [0.012, 0.12, 1.1, 5.2]}, "b": {"300 K": [0.37, 3.7, 37, 320], "600 K": [0.36, 3.6, 35, 310], "900 K": [0.34, 3.4, 34, 300]}, "c": {"300 K": [0.0045, 0.042, 0.19, 1.9], "600 K": [0.0022, 0.021, 0.15, 1.6], "900 K": [0.0017, 0.016, 0.15, 1.5]}}, "fermi_level_above_the_conduction_band_bottom_eV": {"300 K": [-0.09, -0.02, 0.06, 0.29], "600 K": [-0.23, -0.11, 0.03, 0.29], "900 K": [-0.4, -0.22, -0.02, 0.28]}, "conductivity_mass_in_electron_masses": {"300 K": [0.21, 0.21, 0.22, 0.26], "600 K": [0.22, 0.22, 0.23, 0.27], "900 K": [0.24, 0.24, 0.24, 0.27]}, "seebeck_mass_in_electron_masses": {"300 K": [1.1, 1.1, 1.1, 1.4], "600 K": [1.1, 1.1, 1.1, 1.2], "900 K": [1.1, 1.1, 1.1, 1.1]}, "highest_power_factor_over_relaxation_time_1e10_W_per_m_K2_s": {"300 K": 23, "600 K": 58, "900 K": 100}, "doping_at_that_power_factor_per_cm3": {"300 K": 8e+19, "600 K": 3e+20, "900 K": 4e+20}, "seebeck_coefficient_at_that_power_factor_microvolt_per_K": {"300 K": -151, "600 K": -137, "900 K": -143}, "gap_of_these_bands_eV": 2.19}, "structure": {"cell": {"a": 3.977, "b": 5.61, "c": 11.949}, "sites": [["Ca", "4i", 0, 0, 0.3341], ["Ge", "2a", 0, 0, 0], ["S", "2d", 0.5, 0, 0.5], ["S", "4j", 0.5, 0, 0.1624]], "relaxed_in": "r²SCAN", "starting_structure": "a calculated one from the Alexandria database"}, "ground_state": {"method": "r²SCAN", "program": "dft", "energy_above_hull_meV_per_atom": 107, "magnetic_order": "none"}, "notes_on_the_results": {"notes": ["The bands are r²SCAN's, corrected by a fit to HSE06's own levels at 63 k-points. Near the edges the fit misses a point that is left out of it by about 2 meV, on average.", "The bands have a gap of 2.19 eV, against a gap of 1.76 eV in r²SCAN with spin–orbit coupling.", "Within 0.3 eV of their bottom, the conduction bands have minima at the zone-boundary point k = (0.5, 0.5, 0) (2 valleys) and at the zone-boundary point k = (0, 0.5, 0.5) (2 valleys, 0.20 eV higher). Here k is in the reciprocal axes of the conventional cell. Valleys with a barrier of under 15 meV between them count as one.", "The values without an axis are for grains of all orientations side by side. It can conduct under 5% as well along a and along c as it does at best, so the coefficient there is of little use."]}, "run_times": {"this_property": ["r²SCAN+SOC single point with band energies, 5 runs (6 atoms, 64 k-points): from 15 s (bands at 65 k-points) to 49 s (bands at 204 k-points) on 16 vCPUs (Intel Xeon), summing to 1.9 min.", "r²SCAN+SOC single point with band energies, 2 runs (6 atoms, 64 k-points): 7 s (bands at 4 k-points) and 9 s (bands at 15 k-points) on 4 vCPUs (AMD EPYC).", "Gaussian-process model of a hybrid's correction to the bands, 3 runs: 1 to 2 s each on 4 vCPUs (AMD EPYC), summing to 4 s.", "HSE06+SOC single point with band energies, 2 runs (6 atoms, 48 k-points, light settings): 48 s (bands at 20 k-points) and 88 s (bands at 28 k-points) on 16 vCPUs (Intel Xeon).", "BoltzTraP2, band interpolation and Boltzmann transport (6 atoms, 4 bands, 556 irreducible k-points): 25 s on 4 vCPUs (AMD EPYC).", "BoltzTraP2, band interpolation and search for valleys (6 atoms, 4 bands, 556 irreducible k-points): 21 s on 4 vCPUs (AMD EPYC).", "Together these used 72 vCPU-minutes."]}}